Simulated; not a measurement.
{"formula": "LaSiP3", "space_group": "P2_1/c", "property": "point defect", "of": {"defect": "Se on P's site", "site": ["P", "4e", 0.3213, 0.7099, 0.7429]}, "method": {"name": "HSE06 supercell at one k-point, with the atoms held where r²SCAN left them after a search in PBEsol, and corrected for its size", "program": "VASP 6.6.1, with our DFT code for the band gap and the permittivities, and pydefect 0.10.1 for the correction"}, "notes": ["Charges from +1 to −1 were calculated, in a supercell of 80 atoms whose images lie 11.4 Å apart. There, at one mean-value k-point, away from Γ, VASP relaxed twelve defect structures with PBEsol, and then, with r²SCAN, the best at each charge that the defect held. A relaxation stops, often at its first step in the second functional, once it is predicted to gain under 4 meV more in the first or 8 meV in the second, and that gain is counted. One that runs out of steps may have up to 50 meV left. The size correction (after Kumagai and Oba) uses a static permittivity of 17.0 to 19.3 by axis. Of three sites it is on the one that is lowest at a charge of +1, by 0.86 and 1.30 eV in PBEsol. Its other charges were started only there, and on another site its levels may differ.", "Only the nearest neighbours are listed, so longer bonds may be left out.", "A shallow level's depth isn't the hybrid's own, since the model takes its mass and permittivity from the study in r²SCAN."], "caution": "Some of these results are doubtful; see the notes after them.", "structure": {"cell": {"a": 4.359, "b": 12.88, "c": 7.904, "beta": 93.62}, "sites": [["La", "4e", 0.1724, 0.1876, 0.0402], ["Si", "4e", 0.4724, 0.5542, 0.82], ["P", "4e", 0.1601, 0.058, 0.4555], ["P", "4e", 0.3213, 0.7099, 0.7429], ["P", "4e", 0.3321, 0.526, 0.3986]], "relaxed_in": "r²SCAN", "starting_structure": "a calculated one from the Open Quantum Materials Database"}, "values": {"host_band_gap_eV": 1.27, "stable_charges": [1, 0], "further_charges_may_be_stable": true, "transition_levels": [{"charges": "+1/0", "above_valence_band_eV": 1.25, "below_conduction_band_eV": 0.02, "kind": "shallow donor"}]}, "ground_state": {"method": "r²SCAN", "program": "our DFT code", "energy_above_hull_meV_per_atom": 5, "magnetic_order": "none"}, "notes_on_the_results": {"notes": ["VASP then ran HSE06 on three of the defect's structures and on the perfect cell, with the atoms held. Those are the states that were stable in r²SCAN or might become so, and the hybrid hasn't tested any other charge. The valence-band top is the perfect cell's highest level, moved by r²SCAN's step from its k-point to the true top, and the gap of 1.3 eV is HSE06's by our DFT code.", "As the Fermi level rises through the gap, the defect's charge goes from +1 to 0. (+1/0) is shallow: no deeper state of its electron was found, and a hydrogen-like model with a calculated band mass of 0.5 free-electron masses binds it by roughly 0.021 eV. No negative state was found to be stable in the gap (though the crossing (+1/−1) lies only 0.23 eV inside the conduction band).", "Counting from the valence-band top, the study from r²SCAN's energies, in the same gap, has (+1/0) shallow, about 0.021 eV from the conduction-band bottom by a hydrogen-like model.", "At a charge of +1, it has 1 Si at 2.30 Å, where P had 1 Si at 2.19 Å.", "In HSE06 some of the charge is in a band at a charge of 0, so that state is left out.", "Much of the conduction-band bottom lies on La, whose 4f levels r²SCAN misplaces, so the defect's levels are less sure than usual. At a charge of −1 the extra electrons spread widely from each of the search's usual starting structures that settled in PBEsol, whose conduction band lies too low. So three distorted starting structures were relaxed again at a k-point where that band lies 0.25 eV higher. The lowest structure that kept those electrons localised gave no such state back at the usual k-point, with its atoms held. A DX centre isn't ruled out.", "These further numbers aren't settled. A state at a charge of 0 isn't counted, since some of the charge is in a band. If it is counted, then by HSE06's own states, at +1, 0 and −1, (+1/0) lies 0.10 eV inside the conduction band. The energy of so spread an electron depends on the cell. At its one k-point, the perfect crystal's lowest empty level lies 0.31 eV above the conduction-band bottom, and the electron gains up to 0.07 eV by exchange with itself.", "The remaining notes are on the crystal's structure and ground state.", "The crystal lies 5 meV per atom above another structure of this formula, one from the Materials Project in space group Pna2_1.", "At its size, the gap in r²SCAN is typically 20 to 40% too narrow, by our tests, and can be under half the real one."], "on_the_method": {"known_error": "Twenty donors' levels were 0.13 eV from measured ones on average, but the eight deeper than 0.1 eV were 0.3 off and the worst 1.2."}}, "run_times": {"this_property": ["Our DFT code, r²SCAN single point (20 atoms, 24 k-points): 12 s on 4 vCPUs (AMD EPYC).", "Our DFT code, HSE06 single point with band energies (20 atoms, 54 k-points, bands at 5 k-points): 4.9 min on 32 vCPUs (AMD EPYC).", "Our DFT code, r²SCAN single point with band energies (20 atoms, 48 k-points, bands at 4 k-points): 16 s on 4 vCPUs (AMD EPYC).", "Our DFT code, r²SCAN DFPT Γ-point phonons, permittivity and Born charges with their ground state (20 atoms, 56 k-points, further k-points of its own for the field's response): 2.0 min on 16 vCPUs (AMD EPYC).", "pydefect, finite-size charge corrections, 17 runs: 2 to 4 s each on 4 vCPUs, summing to 47 s.", "Its runs, timed or not, include those on the perfect crystal, and the semilocal search for the defect's structures."]}}